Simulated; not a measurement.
{"formula": "Mg2CdZnS4", "space_group": "I-42m", "property": "Pockels effect", "method": {"name": "r²SCAN perturbation theory for χ⁽²⁾, the Raman tensors, the Born charges and the vibrations at Γ, in a clamped cell at 0 K and at low optical frequency", "program": "The DFT code, with our own scripts for combining those by Veithen, Gonze and Ghosez's formula", "known_error": "In our tests on ten bulk crystals with gaps over 1.5 eV in r²SCAN, a main entry was typically 16% from the measured one and 0.6 to 1.3 times it, but three or four times off against films of AlN and GaN, and other entries were rougher."}, "notes": ["r is in Voigt's notation, with x, y and z along a, b and c. Symmetry gives the entries that aren't listed, and all change sign in the inverted crystal.", "Each largest value is over all polarisations of the light and directions of the field. The field's sense, which isn't given, is the one that makes r positive, and its parts' signs follow that.", "A field E changes the refractive index n by −n³rE/2.", "The remaining notes are on the crystal's structure and ground state.", "The gap in r²SCAN is typically 20 to 30% too narrow, by our tests."], "values": {"largest_r_pm_per_V": 1.45, "largest_n3r_pm_per_V": 14.1, "largest_n3r_over_the_permittivity_along_the_field_pm_per_V": 1.89, "of_the_largest_r": {"light_polarised": "at θ = 61° from z and φ = 45° from x", "field": "at θ = 44° from z and φ = 45° from x", "electrons_part_pm_per_V": 1.16, "ions_part_pm_per_V": 0.29, "clamped_permittivity_along_the_field": 7.45, "vibrations_that_give_most": [{"frequency_cm-1": 90, "part_pm_per_V": 0.21, "kinetic_energy": "43% on Cd, 32% on S and 25% on Mg"}, {"frequency_cm-1": 266, "part_pm_per_V": -0.1, "kinetic_energy": "73% on S and 17% on Zn"}, {"frequency_cm-1": 80, "part_pm_per_V": 0.1, "kinetic_energy": "50% on Cd, 37% on Zn and 12% on S"}]}, "r_pm_per_V": {"r63": 1.37, "r41": 1.18}, "electrons_parts_pm_per_V": {"r63": 1.0, "r41": 1.03}, "ions_parts_pm_per_V": {"r63": 0.37, "r41": 0.14}, "refractive_indices_for_light_polarised": {"across c": 2.142, "along c": 2.11}}, "structure": {"cell": {"a": 5.669, "c": 11.184}, "sites": [["Mg", "4d", 0, 0.5, 0.25], ["Cd", "2a", 0, 0, 0], ["Zn", "2b", 0, 0, 0.5], ["S", "8i", 0.2348, 0.2348, 0.3748]], "relaxed_in": "r²SCAN", "starting_structure": "a calculated one from the Alexandria database"}, "ground_state": {"method": "r²SCAN", "program": "dft", "energy_above_hull_meV_per_atom": 22, "magnetic_order": "none"}, "notes_on_the_results": {"notes": ["The electrons' response keeps r²SCAN's own gap, which is about 2.9 eV on its k-mesh, though a mesh can miss the band edges. The cell is clamped, as above its acoustic resonances, so the part that a piezoelectric strain adds is left out.", "The product n³r is largest for about the same light and field as r.", "The ratio of n³r to the clamped permittivity along the field is largest for about the same light and field as r."]}, "run_times": {"this_property": ["r²SCAN DFPT Raman tensors and χ⁽²⁾ with their ground state (8 atoms, 4×4×4 k-mesh, 6×6×6 k-mesh for the density and further k-points of its own for the field's response): 51 s on 16 vCPUs (AMD EPYC).", "r²SCAN DFPT Γ-point phonons, permittivity and Born charges with their ground state (8 atoms, 75 k-points, further k-points of its own for the field's response): 15 s on 16 vCPUs (AMD EPYC).", "Together these used 18 vCPU-minutes."]}}